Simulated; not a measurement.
{"formula": "HgSn3SbP", "space_group": "P2_1/m", "property": "surface energy and work function", "of": {"face": "(1 0 -1)", "termination": "Hg, with Sn at 0.65 Å and SnSb at 1.66 Å beneath it as cut"}, "method": {"name": "r²SCAN+rVV10 on a slab", "program": "dft", "known_error": "In our r²SCAN tests, work functions were 0.2 eV too low on average and up to 0.7 (37 faces of 16 crystals), and five elements' mean surface energies within 21% of measurement; compounds' are untested."}, "notes": ["The surface stress is rough: in our test on one face of a metal, it went from 0.8 to 1.9 N/m with the mesh and the thickness.", "The cut breaks 16.4 Hg–Sn (3.18 to 3.25 Å) and 4.1 Sn–Sb (3.27 Å) bonds per nm², for the two new faces together.", "The slab is bare and stoichiometric. A learned potential (PET-OMat) chose its cut and starting positions, from which r²SCAN+rVV10 relaxed it. A reconstruction may have been missed, and no other thickness was tried.", "The values leave out spin–orbit coupling."], "caution": "Some of these results are doubtful; see the notes after them.", "structure": {"cell": {"a": 7.206, "b": 4.022, "c": 11.468, "beta": 102.54}, "sites": [["Hg", "2e", 0.1435, 0.25, 0.179], ["Sn", "2e", 0.0674, 0.25, 0.6812], ["Sn", "2e", 0.546, 0.25, 0.6796], ["Sn", "2e", 0.7359, 0.25, 0.0147], ["Sb", "2e", 0.7364, 0.25, 0.4455], ["P", "2e", 0.3799, 0.25, 0.8709]], "relaxed_in": "r²SCAN+rVV10", "starting_structure": "a calculated one from the Alexandria database", "slab": {"atoms": 24, "thickness_A": 13.3, "surface_cell": {"a": 4.02, "b": 12.15, "gamma": 90.0}}}, "values": {"surface_energy_J_per_m2": 0.45, "work_function_eV": 4.3, "tensile_surface_stress_averaged_over_directions_N_per_m": 0.0, "outer_atoms_move_out_from_slab_middle_A": {"Hg": 0.17}}, "ground_state": {"method": "r²SCAN+rVV10", "program": "dft", "energy_above_hull_meV_per_atom": 83, "magnetic_order": "none"}, "notes_on_the_results": {"notes": ["Relaxing moves Hg atoms by up to 1.3 Å, so the values are of a face that has rearranged, and may no longer end as it was cut.", "Another cut of this face gives 0.43 J/m²."]}, "run_times": {"this_property": ["The learned potential PET-OMat, first guess at the structure, which DFT may not use (12 atoms): 9 s on 4 vCPUs (AMD EPYC).", "The learned potential PET-OMat, screening and relaxations of candidate slabs, 3 runs (at most 112 atoms): from 51 s (1 face) to 4.6 min (13 faces) on 16 vCPUs (AMD EPYC), summing to 6.4 min.", "r²SCAN+rVV10 relaxation in a fixed cell (12 atoms, 45 k-points, cell with vacuum, 5 steps): 27 s on 4 vCPUs (AMD EPYC).", "r²SCAN+rVV10 single point, 4 runs (12 atoms): from 55 s (112 k-points, cell with vacuum) to 72 s (700 k-points) on 4 vCPUs, summing to 4.2 min.", "r²SCAN+rVV10 relaxation in a fixed cell, 4 runs (24 atoms, cell with vacuum): from 50 s (27 k-points, 7 steps) to 83 s (36 k-points, 8 steps) on 16 vCPUs (AMD EPYC), summing to 4.5 min.", "r²SCAN+rVV10 single point, 4 runs (24 atoms, 70 k-points, cell with vacuum): 22 to 47 s each on 16 vCPUs (AMD EPYC), summing to 2.4 min.", "Together these used 3.9 vCPU-hours.", "These runs were for 5 cuts of its faces together."]}}